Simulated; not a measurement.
{"formula": "ZnInGaTe2Se2", "space_group": "P1", "property": "large polarons", "method": {"name": "r²SCAN+rVV10, by Fröhlich's model and Feynman's solution of it, from the band masses, the Born charges and the vibrations at Γ, with the response to a field in r²SCAN", "program": "dft", "known_error": "In our tests on six simple semiconductors and halides, the electrons' coupling lay within 20% of the value that follows from measurements in five (listed by Devreese, arXiv:cond-mat/0004497) and was half of it in CuCl (whose measured phonon we took from memory), and holes, edges of d or f bands and compounds of Pb, Bi or Po weren't tested."}, "notes": ["Spin–orbit coupling is left out. Where an edge is made of the levels of In or Te or Se, other than s levels, it can change that carrier's mass severalfold, and the other values change with the mass.", "Masses are in electron masses, at the polar phonons' energy from each band edge, and α is the Fröhlich coupling. The model leaves out short-range forces, which can trap a carrier whatever its α.", "Here k is in the reciprocal vectors of the cell that is given.", "The remaining notes are on the crystal's structure and ground state.", "The gap in r²SCAN+rVV10 is typically 20 to 30% too narrow, by our tests.", "With spin–orbit coupling a gap in r²SCAN+rVV10 is usually too narrow, so it needn't be nearer the real one than the gap without."], "caution": "Some of these results are doubtful; see the notes after them.", "values": {"electron_frohlich_coupling": 0.349, "electron_polaron_binding_meV": 8.4, "electron_polaron_mass_m_e": 0.16, "hole_frohlich_coupling": null, "hole_polaron_binding_meV": null, "hole_polaron_mass_m_e": null, "mean_longitudinal_polar_phonon_meV": 24}, "structure": {"cell": {"a": 5.882, "b": 5.954, "c": 7.055, "alpha": 113.91, "beta": 114.61, "gamma": 89.97}, "sites": [["Zn", "1a", 0, 0, 0], ["In", "1a", 0.5017, 0.4669, 0.0059], ["Ga", "1a", 0.7282, 0.2311, 0.5031], ["Te", "1a", 0.1091, 0.6143, 0.7198], ["Te", "1a", 0.9141, 0.8721, 0.2844], ["Se", "1a", 0.364, 0.3589, 0.2714], ["Se", "1a", 0.6174, 0.0844, 0.7354]], "relaxed_in": "r²SCAN+rVV10", "starting_structure": "a calculated one from the Open Quantum Materials Database"}, "ground_state": {"method": "r²SCAN+rVV10", "program": "dft", "energy_above_hull_meV_per_atom": 28, "magnetic_order": "none"}, "notes_on_the_results": {"notes": ["ε∞ is 7.80 and ε₀ is 10.9, and 1/ε∞ − 1/ε₀, as a mean over directions, is 0.0364. The longitudinal polar modes that screen most lie between 13 and 30 meV.", "Electrons, at Γ: the conductivity mass is 0.15, and α uses ⟨√m⟩² = 0.15. Summed over the polar modes, α is 0.35, and with a mean phonon of 24 meV the length √(ħ/2mω) is 32.1 Å. The polaron is bound by 8.4 meV, and its mass is 0.16.", "Holes, at Γ: the conductivity mass is 0.37, and α uses ⟨√m⟩² = 0.71. Summed over the polar modes, α is 0.76, and with a mean phonon of 24 meV the length √(ħ/2mω) is 15.1 Å. The polaron is bound by 18.3 meV, and its mass is 0.48. With the band's anisotropy, the coupling is taken to add to the polaron's mass as α = 1.38 would in a round band. By direction and band, the masses run from about 0.11 to 5.8 or more, so one mass stands for them only roughly. None of these numbers for the holes counts as a value, since in r²SCAN+rVV10 another valley at a point near k = (0, 0.2, 0.09), or a flat stretch of the band, lies within 0.05 eV of their edge, and the model leaves that out."]}, "run_times": {"this_property": ["r²SCAN+rVV10 finite-difference Γ-point phonons with their ground state (7 atoms, 96 k-points): 3.7 min on 16 vCPUs (Intel Xeon).", "r²SCAN DFPT permittivity and Born charges with their ground state (7 atoms, 96 k-points, 294-point k-mesh for the density and further k-points of its own for the field's response): 3.3 min on 16 vCPUs (Intel Xeon).", "r²SCAN+rVV10 single point with band energies (7 atoms, 4×4×4 k-mesh, bands at 189 k-points): 16 s on 16 vCPUs (Intel Xeon).", "r²SCAN+rVV10 single point with band energies, 4 runs (7 atoms, 4×4×4 k-mesh): from 20 s (bands at 7 k-points) to 29 s (bands at 15 k-points) on 4 vCPUs (Intel Xeon), summing to 1.7 min.", "Together these used 2.0 vCPU-hours."]}}